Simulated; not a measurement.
{"formula": "LuYCr2O8", "space_group": "F222", "property": "electric field gradients and quadrupole couplings", "method": {"name": "r²SCAN+U (U = 1 eV on Cr)", "program": "dft", "known_error": "In our tests on 74 crystals, none a known magnet or with a U, 83 quadrupole couplings lay typically 10% from the measured ones, but small ones can be far off, and in four salts with nearly degenerate d orbitals Fe's Mössbauer splittings were mostly 1.6 to 3 times too large."}, "notes": ["The gradients are for atoms at rest. Vzz is the tensor's principal value of largest size. A coupling is the size of eQVzz/h, for the isotope's tabulated quadrupole moment Q (Stone, IAEA, INDC(NDS)-0833, 2021). A site's number counts its element's sites in the structure's order.", "Spin–orbit coupling is left out, which can move the gradients at and beside Lu. In our tests it moved some heavy elements' by next to nothing, and Bi's in Bi₂Se₃ by over half.", "The gradients are those of the magnetic state, whose order, uneven filling of the orbitals or slight distortion can give a site a gradient or an asymmetry that the structure's symmetry forbids. Where it makes a site's atoms differ, the largest is given. An NQR line leaves out the hyperfine field of that order, which would split it.", "The remaining notes are on the crystal's structure and ground state.", "r²SCAN+U can choose the wrong magnetic order, or give one to a crystal that really has none.", "With a U, an order of the d orbitals can distort a crystal far more than it really does."], "caution": "Some of these results are doubtful; see the notes after them.", "values": {"sites": {"Lu": {"Vzz_1e21_V_per_m2": 6.27, "asymmetry": 0.43, "isotope": "175Lu", "quadrupole_coupling_size_MHz": 529, "highest_NQR_line_MHz": 111}, "Y": {"Vzz_1e21_V_per_m2": 3.73, "asymmetry": 0.5}, "Cr1": {"Vzz_1e21_V_per_m2": 10.9, "asymmetry": 0.45, "isotope": "53Cr", "quadrupole_coupling_size_MHz": 39.6, "highest_NQR_line_MHz": 20.4}, "Cr2": {"Vzz_1e21_V_per_m2": 10.4, "asymmetry": 0.38, "isotope": "53Cr", "quadrupole_coupling_size_MHz": 37.9, "highest_NQR_line_MHz": 19.4}, "O1": {"Vzz_1e21_V_per_m2": 4.29, "asymmetry": 0.98, "isotope": "17O", "quadrupole_coupling_size_MHz": 2.66, "highest_NQR_line_MHz": 0.706}, "O2": {"Vzz_1e21_V_per_m2": 4.14, "asymmetry": 0.99, "isotope": "17O", "quadrupole_coupling_size_MHz": 2.56, "highest_NQR_line_MHz": 0.679}}}, "structure": {"cell": {"a": 6.208, "b": 9.961, "c": 10.003}, "sites": [["Lu", "4a", 0, 0, 0], ["Y", "4d", 0.25, 0.25, 0.75], ["Cr", "4b", 0, 0, 0.5], ["Cr", "4c", 0.25, 0.25, 0.25], ["O", "16k", 0.077, 0.1592, 0.155], ["O", "16k", 0.1765, 0.0939, 0.5887]], "relaxed_in": "r²SCAN+U (U = 1 eV on Cr)", "starting_structure": "a calculated one from the Materials Project"}, "ground_state": {"method": "r²SCAN+U", "program": "dft", "energy_above_hull_meV_per_atom": 6, "magnetic_order": "ferromagnetic", "kind_of_order_is_decided_in_this_method": false}, "notes_on_the_results": {"notes": ["By Löwdin's projections, O1's p orbital along the axis of Vzz holds 1.53 electrons, and the two across it 1.66 each on average; O2's p orbital along the axis of Vzz holds 1.52 electrons, and the two across it 1.67 each on average. These counts move charge from anions to cations, so they compare only between sites with like neighbours, and to about 0.03 electron. In our tests an imbalance of under 0.2 electron followed the gradient poorly.", "Where the asymmetry is near 1, Vzz's sign and axis say little.", "The remaining notes are on the crystal's structure and ground state.", "The crystal's structure is within 0.1 Å of space group I-4m2.", "The crystal's relaxation began in space group I-4m2 with 12 atoms in the primitive cell, and didn't keep that symmetry.", "The electrons with a U may settle in several states, and this is the lowest that a search found in this cell.", "In our tests on oxides of tetravalent or pentavalent Cr, so narrow a gap in r²SCAN with a U was typically a quarter of HSE06's. So it may be several times too narrow, though the only one that we could set against measurement was too wide."]}, "run_times": {"this_property": ["r²SCAN+U single point with electric field gradients (24 atoms, 120 k-points, spin-polarised): 85 s on 16 vCPUs (AMD EPYC).", "r²SCAN+U single point (24 atoms, 120 k-points, spin-polarised): 69 s on 16 vCPUs (AMD EPYC).", "Together these used 41 vCPU-minutes."]}}